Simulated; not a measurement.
{"formula": "Tl2CdSnSe4", "space_group": "I-42m", "property": "the band gap as a Kohn–Sham gap plus an explicit derivative discontinuity", "method": {"name": "the GLLB-SC potential, starting from the crystal as relaxed in r²SCAN+rVV10", "program": "GPAW 26.7.0", "run_in": "GLLB-SC", "in_general": "Kuisma and colleagues' potential (2010) models exact exchange, and jumps when an electron is added. It runs self-consistently on the ground state's structure, in any antiferromagnetic order, without spin–orbit coupling. Against measured gaps (Tran and Blaha's list, 2017), at measured cells, ours err by 0.35 eV without bias for 29 common s–p semiconductors. They average 0.8 eV too high for 19 wide-gap insulators, and 0.9 too low for four copper(I) compounds. GPAW gives the levels and the discontinuity, and our own scripts find the band edges. Any check in JDFTx uses pseudopotentials from an atomic solver of our own, since it can't read GPAW's files."}, "values": {"band_gap_in_GLLB-SC_in_eV": 1.51, "excess_of_the_least_direct_gap_over_the_band_gap_in_GLLB-SC_in_eV": 0}, "structure": {"cell": {"a": 8.045, "c": 6.885}, "sites": [["Tl", "4c", 0, 0.5, 0], ["Cd", "2a", 0, 0, 0], ["Sn", "2b", 0, 0, 0.5], ["Se", "8i", 0.1739, 0.1739, 0.2655]], "relaxed_in": "r²SCAN+rVV10", "starting_structure": "a calculated one, made by putting other elements into a structure from the Materials Project or the Crystallography Open Database and relaxing it with the learned potential PET-OMat"}, "notes_on_the_results": {"notes": ["Band gap in GLLB-SC, by GPAW, on the structure that r²SCAN+rVV10 gave: 1.51 eV, direct, at the zone-boundary point k = (1, 0, 0). Here k is in the reciprocal axes of the conventional cell.", "The Kohn–Sham levels lie 1.06 eV apart, and the derivative discontinuity raises the empty ones by 0.45 eV.", "Band gap in r²SCAN+rVV10 itself, by our DFT code in the ground state: 0.92 eV, direct, at the zone-boundary point k = (1, 0, 0)."]}, "run_times": {"this_calculation": ["GPAW, GLLB-SC ground state and band-edge search (8 atoms, 5×5×5 k-mesh): 87 s on 16 vCPUs (Intel Xeon)."]}}